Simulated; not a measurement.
{"formula": "PtCu3", "space_group": "Pm-3m", "property": "relaxed structure and ground state", "method": {"name": "rev-vdW-DF2", "program": "VASP 6.6.1", "in_general": "The crystal is relaxed with density functional theory in VASP, a plane-wave PAW code, using rev-vdW-DF2, a nonlocal van der Waals functional, with spin. DFT starts from a learned potential's guess (PET-MAD or PET-OMat) where that lies near the starting structure, and from the starting structure too where the guess goes far. A few collinear magnetic orders are tried wherever a moment survives, and the relaxation keeps the starting symmetry unless such an order lowers it. All this is at 0 K, for perfectly ordered crystals, without zero-point energy, spin–orbit coupling or a Hubbard U. VASP gives the energies, forces and stresses, and our own optimiser moves the atoms and the cell, with the stress corrected for the finite cutoff."}, "structure": {"cell": {"a": 3.706}, "sites": [["Pt", "1a", 0, 0, 0], ["Cu", "3c", 0, 0.5, 0.5]], "relaxed_in": "rev-vdW-DF2", "starting_structure": "a calculated one from the Materials Project", "before_relaxation": {"space_group": "Pm-3m", "cell": {"a": 3.683}, "sites": [["Pt", "1a", 0, 0, 0], ["Cu", "3c", 0, 0.5, 0.5]]}}, "values": {"volume_Å3_per_atom": 12.73, "density_g_per_cm3": 12.58, "formation_energy_eV_per_atom": -0.136, "band_gap_eV": 0.0, "magnetic_order": "none"}, "notes_on_the_results": {"notes": ["Relaxed PtCu₃: space group Pm-3m, 4 atoms in the primitive cell, 12.73 Å³ per atom, 12.58 g/cm³", "Neighbours: Pt has 12 Cu at 2.62 Å [cuboctahedron]. Cu has 4 Pt at 2.62 Å and 8 Cu at 2.62 Å [cuboctahedron]. The shortest Pt–Pt distance is 3.71 Å.", "Formation energy: −0.136 eV per atom, from fcc Pt (space group Fm-3m) and fcc Cu (space group Fm-3m).", "Magnetism: no moments. No lower state came from starting with parallel spins.", "Band gap (rev-vdW-DF2): none, so it is a metal. The density of states at the Fermi level, averaged over about 0.1 eV, is 0.41 per eV per atom."]}, "run_times": {"this_calculation": ["VASP, rev-vdW-DF2 single point, 3 runs (4 atoms, light settings): from 15 s (500 k-points) to 3.3 min (5×5×5 k-mesh, spin-polarised) on 16 vCPUs (AMD EPYC), summing to 4.0 min.", "The learned potential PET-OMat, finite-difference Hessian to precondition DFT's relaxation, 2 runs (4 atoms): 9 to 10 s each on 4 vCPUs (AMD EPYC).", "VASP, rev-vdW-DF2 relaxation, 2 runs (4 atoms, 3 steps): 65 s (2,000 k-points) and 11 min (500 k-points) on 16 vCPUs.", "VASP, rev-vdW-DF2 single point with band energies (4 atoms, 864 k-points, bands at 85 k-points): 25 s on 16 vCPUs (Intel Xeon).", "Together these used 4.5 vCPU-hours."]}}